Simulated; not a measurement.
{"formula": "PbIn2GaBr5", "space_group": "Cmc2_1", "property": "orbital make-up of the electronic states", "method": {"name": "r²SCAN+rVV10, with Löwdin's projections of the states", "program": "our DFT code", "known_error": "In our tests on 61 crystals, our DFT code and VASP agreed within 0.05 eV on a centre and 1 point on a share nine times in ten, but another choice of orbitals often changes a share by 10 to 60% of itself, and typically moves a centre by 0.1 eV, or by 0.3 for an early metal's d and 0.7 for a metal's p."}, "notes": ["Our DFT code projects the states on free atoms' orbitals, made orthogonal by Löwdin's method, and our own script averages over energy, so counts and shares are approximate.", "A shell's centre is the mean energy of the middle 80% of its filled states, over all its element's atoms, and its marks are the means around their 10% and 90% points. Its count includes its share of the bonds, so a formally empty shell has one too.", "Energies are from the valence-band top, and states are counted down to −17 eV. A shell may have gaps between its marks, so its centre is a mean and needn't be a level. Weight in a distant band can pull a mark far out, and the centre too.", "The shares of the highest filled and the lowest empty state are means over any states that are degenerate with them. Those within 0.3 eV can differ, since a flatter band nearby can outweigh that state.", "The rest of the states lies in shells that aren't named, such as most elements' outer s, or in no orbital, as between the atoms.", "These states are calculated without spin–orbit coupling, which would split Br 4p, In 5p and Pb 6p.", "The remaining notes are on the crystal's structure and ground state.", "Without spin–orbit coupling, the gap in r²SCAN+rVV10 of a compound of Pb, Bi or Po can be far wider than the real one, as it is in PbTe and Bi₂Te₃.", "With spin–orbit coupling a gap in r²SCAN+rVV10 is usually too narrow, so it needn't be nearer the real one than the gap without."], "caution": "The crystal's structure or ground state is in some doubt; see the notes after the results.", "values": {"filled_shells": {"Pb 6s": {"electrons_per_atom": 1.9, "centre_eV": -7.54, "lower_mark_eV": -8.4, "upper_mark_eV": -2.0}, "Pb 6p": {"electrons_per_atom": 1.4, "centre_eV": null, "lower_mark_eV": null, "upper_mark_eV": -1.9}, "In 5s": {"electrons_per_atom": 1.8, "centre_eV": -2.72, "lower_mark_eV": -5.0, "upper_mark_eV": -0.4}, "In 5p": {"electrons_per_atom": 1.0, "centre_eV": null, "lower_mark_eV": null, "upper_mark_eV": -0.8}, "Ga 4s": {"electrons_per_atom": 1.9, "centre_eV": -3.42, "lower_mark_eV": -5.4, "upper_mark_eV": -0.6}, "Ga 4p": {"electrons_per_atom": 0.9, "centre_eV": null, "lower_mark_eV": null, "upper_mark_eV": -1.3}, "Br 4p": {"electrons_per_atom": 5.3, "centre_eV": -2.63, "lower_mark_eV": -4.5, "upper_mark_eV": -1.2}}, "shares_within_0.3_eV_of_the_valence_band_top_percent": {"Br 4p": 47, "In 5s": 40, "In 5p": 7, "Pb 6p": 2, "Ga 4s": 1, "Ga 4p": 1, "Pb 6s": 1, "the rest": 2}, "shares_within_0.3_eV_of_the_conduction_band_bottom_percent": {"In 5p": 38, "Pb 6p": 29, "Br 4p": 11, "Ga 4p": 7, "In 5s": 3, "Pb 6s": 1, "Ga 4s": 1, "the rest": 11}, "shares_of_the_highest_filled_state_percent": {"Br 4p": 49, "In 5s": 40, "In 5p": 6, "Pb 6p": 2, "Ga 4s": 1, "the rest": 1}, "shares_of_the_lowest_empty_state_percent": {"In 5p": 43, "Pb 6p": 27, "Br 4p": 10, "Ga 4p": 4, "In 5s": 1, "Pb 6s": 1, "Ga 4s": 1, "the rest": 12}}, "structure": {"cell": {"a": 4.271, "b": 21.01, "c": 13.018}, "sites": [["Pb", "4a", 0, 0.2571, 0], ["In", "4a", 0, 0.0933, 0.2761], ["In", "4a", 0, 0.129, 0.6771], ["Ga", "4a", 0, 0.4384, 0.519], ["Br", "4a", 0, 0.1247, 0.9104], ["Br", "4a", 0, 0.2383, 0.3437], ["Br", "4a", 0, 0.3173, 0.6292], ["Br", "4a", 0, 0.4031, -0.0544], ["Br", "4a", 0, 0.4616, 0.2242]], "relaxed_in": "r²SCAN+rVV10", "starting_structure": "a calculated one from the Alexandria database"}, "ground_state": {"method": "r²SCAN+rVV10", "program": "our DFT code", "energy_above_hull_meV_per_atom": 106, "magnetic_order": "none"}, "notes_on_the_results": {"notes": ["Part of Pb 6p lies far down, among the s bands, which pull its lower mark down to −13.6 eV, and can pull its centre too, which comes out at −4.35 eV, so neither is given as a value.", "Part of In 5p lies far down, among the s bands, which pull its lower mark down to −14.9 eV, and can pull its centre too, which comes out at −4.37 eV, so neither is given as a value.", "Part of Ga 4p lies far down, among the s bands, which pull its lower mark down to −15.0 eV, and can pull its centre too, which comes out at −4.24 eV, so neither is given as a value.", "The remaining notes are on the crystal's structure and ground state.", "The crystal's relaxation moved far from the starting structure."]}, "run_times": {"this_property": ["Our DFT code, r²SCAN+rVV10 single point with density of states (18 atoms, 108 k-points, 845-point k-mesh for the density of states): 4.3 min on 16 vCPUs (Intel Xeon)."]}}